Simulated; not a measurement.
{"formula": "Ca2Fe(PO4)2·4H2O", "space_group": "P-1", "property": "surface energy and band edges", "of": {"face": "(1 0 0)", "termination": "O, with H at 0.29 Å beneath it as cut"}, "method": {"name": "r²SCAN+U (U = 2.5 eV on Fe) on a slab, with HSE06 for the band edges that are marked so", "program": "dft", "known_error": "Magnets with a gap are untested, and on ten faces of other crystals ionisation energies were on average 0.8 eV too low in r²SCAN and 0.4 eV off in HSE06, and up to 1.7 and 1.1 too low. No slab in those tests had a U."}, "notes": ["The slab was started in the crystal's magnetic order, and no other was tried at the face.", "The band edges are the crystal's own, and leave out the face's states in the gap.", "The moments are sizes, for each element's outermost atoms, however deep those lie. Each is within a sphere whose radius is about 0.4 of its atom's shortest bond, so a change in that bond at the face changes the value by that alone.", "The cut breaks 9.7 Ca–O (2.46 to 2.48 Å) bonds per nm², besides 4.8 H···O (1.78 Å) hydrogen bonds, for the two new faces together.", "In the slab's middle, the orbitals that have a U started from the crystal's own filling. Near its faces they went on from a thinner slab's, which had started from that too. The free atoms were slightly shaken. The outer ions' other fillings weren't searched, and one may lie lower.", "The slab is bare and stoichiometric. A learned potential (PET-OMat) chose its cut and starting positions, from which r²SCAN+U relaxed it, with its middle held. A reconstruction may have been missed.", "The remaining notes are on the crystal's structure and ground state.", "In our tests on oxides, the gap in r²SCAN with a U missed measured ones by 0.5 eV on average, and was about as often too wide as too narrow.", "r²SCAN+U can choose the wrong magnetic order, or give one to a crystal that really has none."], "caution": "Some of these results are doubtful; see the notes after them.", "values": {"surface_energy_J_per_m2": 0.53, "ionisation_energy_eV": 5.34, "electron_affinity_eV": 1.51, "ionisation_energy_hse06_eV": 5.56, "electron_affinity_hse06_eV": 1.1, "gap_at_face_eV": 3.71, "empty_surface_states_below_conduction_bottom_eV": 0.12, "tensile_surface_stress_averaged_over_directions_N_per_m": 0.9, "outer_atoms_move_out_from_slab_middle_A": {"O": -0.08}, "moment_within_spheres_of_topmost_atoms_μB": {"Fe": 3.42}, "their_moment_within_spheres_in_the_crystal_μB": {"Fe": 3.44}}, "structure": {"cell": {"a": 5.889, "b": 6.42, "c": 6.829, "alpha": 70.37, "beta": 78.31, "gamma": 75.53}, "sites": [["Ca", "2i", 0.294, 0.3395, 0.2098], ["Fe", "1a", 0, 0, 0], ["H", "2i", 0.1795, 0.8574, 0.3761], ["H", "2i", 0.2335, 0.8275, 0.7097], ["H", "2i", 0.3225, 0.0572, 0.6758], ["H", "2i", 0.3739, 0.8353, 0.1937], ["P", "2i", 0.2267, 0.4367, 0.717], ["O", "2i", 0.0224, 0.3307, 0.873], ["O", "2i", 0.1141, 0.6874, 0.6248], ["O", "2i", 0.2396, 0.9472, 0.2337], ["O", "2i", 0.3105, 0.9044, 0.7771], ["O", "2i", 0.32, 0.3167, 0.5497], ["O", "2i", 0.4255, 0.4086, 0.847]], "relaxed_in": "r²SCAN+U (U = 2.5 eV on Fe)", "starting_structure": "a measured one from the Crystallography Open Database", "slab": {"atoms": 75, "thickness_A": 17.0, "surface_cell": {"a": 6.42, "b": 6.83, "gamma": 70.4}}}, "ground_state": {"method": "r²SCAN+U", "program": "dft", "energy_above_hull_meV_per_atom": 0, "magnetic_order": "ferromagnetic", "kind_of_order_is_decided_in_this_method": false}, "notes_on_the_results": {"notes": ["In HSE06 the crystal and the slab may have their open shells in different states, so its band edges are less sure.", "The remaining notes are on the crystal's structure and ground state.", "The magnetic order is undecided, since the lowest states are too close to rank with confidence."]}, "run_times": {"this_property": ["The learned potential PET-OMat, first guess at the structure, which DFT may not use (25 atoms): 12 s on 4 vCPUs (AMD EPYC).", "The learned potential PET-OMat, screening and relaxations of candidate slabs, 4 runs: from 2.4 min (at most 96 atoms, 1 face) to 20 min (at most 200 atoms, 5 faces) on 16 vCPUs (AMD EPYC), summing to 33 min.", "r²SCAN+U relaxation in a fixed cell, 9 runs (spin-polarised): from 26 s (25 atoms, 60 k-points, 6 steps) to 95 s (75 atoms, 9 k-points, cell with vacuum, 8 steps) on 16 vCPUs (AMD EPYC), summing to 9.3 min.", "r²SCAN+U single point, 12 runs (spin-polarised): from 9 s (25 atoms, 60 k-points) to 64 s (75 atoms, 16 k-points, cell with vacuum) on 16 vCPUs (AMD EPYC), summing to 6.2 min.", "r²SCAN+U single point with band energies, 5 runs (spin-polarised): from 7 s (25 atoms, 24 k-points, bands at 1 k-point) to 2.5 min (75 atoms, 12 k-points, bands at 29 k-points, cell with vacuum) on 16 vCPUs (AMD EPYC), summing to 6.8 min.", "HSE06 single point with band energies (25 atoms, 24 k-points, bands at 3 k-points, spin-polarised): 38 s on 16 vCPUs (AMD EPYC).", "HSE06 single point, 3 runs (50 atoms, spin-polarised, cell with vacuum): from 15 min (4 k-points) to 39 min (6 k-points) on 16 vCPUs (AMD EPYC), summing to 81 min.", "Together these used 37 vCPU-hours.", "These runs were for 3 cuts of its faces together."]}}